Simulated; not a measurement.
{"material": "GaN with Ca on 16.7% of the cation sites and Ta on 8.33% of the cation sites, stress-free", "series": ["GaN with 8 X on cation sites and 4 Ta on cation sites, in a cell of 48 formula units, stress-free: the element X changes", "GaN with 8 Ca on cation sites and 4 X on cation sites, in a cell of 48 formula units, stress-free: the element X changes", "GaN with 2n Ca on cation sites and n Ta on cation sites, in a cell of 48 formula units, stress-free: the number n changes"], "method": "Plane-wave PAW DFT in our DFT code, with static nuclei, in a neutral periodic cell of 48 formula units, Ga36Ca8Ta4N48. Structures were searched with the learned potential PET-MAD, which also proposed the steps, and relaxed on r²SCAN+rVV10's forces at the k-point (¼, ¼, ¼). Values in r²SCAN, PBEsol and LDA are each relaxed again in that functional, on its own lattice, and HSE06's are single points on the r²SCAN+rVV10 structures. Energies, gaps and charges are taken on four k-points that include Γ, after a search for lower electronic states, which also tries spin in the main method, and in the others if the gap is narrow. A gap is between the last filled and the first empty level there, a defect's included. The smooth cutoff is centred at 570 eV, or 510 eV in HSE06. The cell's size and c/a are free, and it keeps its hexagonal or cubic shape. The cations are in one fixed quasi-random arrangement. Coordinations are Hoppe's effective ones, with their weighted bond lengths. The layered structure is the wurtzite's own cell, relaxed with each column's mean buckling held at zero, so it needn't be a minimum. Rock salt and zinc blende have a quasi-random arrangement of their own. Two cells' levels are lined up by the mean electrostatic potential at their N atoms. There is no vibrational, surface or interface energy.", "known_errors": ["The checks against measurements give mean differences, for r²SCAN+rVV10 unless another method is named. Our marks were set beforehand. A value's is in brackets, and changes between compositions or stresses have to be within 50% of their size, with 80% going the right way.", "The lattice constant a, against AlScN and GaScN films: 0.8% off on 13 values (mark 1%); the changes are 31% off; 9 of 9 go the right way. This met our marks.", "The ratio c/a, against AlScN, AlBN, GaScN and ZnMgO films: 0.9% off on 20 values (mark 1.5%); the changes are 33% off; 12 of 12 go the right way. This met our marks.", "The HSE06 gap, against AlScN, AlBN, AlYN and ZnMgO films: 12% off on 13 values (mark 10%); the changes are 39% off; 7 of 8 go the right way. This missed our marks.", "The dopant's share past which rock salt is lower than wurtzite, against where it first appears in films: 33% off on 4 values (mark 25%). This missed our marks. It's 49% against 35 to 40% in AlScN, 37% against 58% in ZnMgO, and 19% against 30% in AlCrN.", "Other dopants weren't checked, nor the effects of vacancies or strain.", "VASP's r²SCAN+rVV10 differs by 1% on 7 energies (of 339 meV per formula unit on average).", "In undoped crystals, on 33 energies (of 350 meV per formula unit on average), the differences from the RPA are 3% for r²SCAN+rVV10, 5% for r²SCAN, 9% for PBEsol, 6% for LDA and 4% for HSE06.", "A doped cell's stress-free phases are searched twice, the second time harder. So a lower form may remain.", "Another quasi-random arrangement of the dopants changed 36 energies between phases by 5% on average, and 27 meV per formula unit at most."], "energy_over_the_wurtzite_phase_meV_per_formula_unit": {"layered hexagonal (held flat)": {"r²SCAN+rVV10": 321.4, "r²SCAN": 331.9, "PBEsol": 295.4, "LDA": 299.0, "HSE06": 333.0, "methods_agree_on_the_sign": "yes"}, "rock salt": {"r²SCAN+rVV10": 455.3, "r²SCAN": 494.8, "PBEsol": 428.6, "LDA": 431.0, "HSE06": 509.3, "methods_agree_on_the_sign": "yes"}, "zinc blende": {"r²SCAN+rVV10": 89.3, "r²SCAN": 89.4, "PBEsol": 83.3, "LDA": 85.0, "HSE06": 95.6, "methods_agree_on_the_sign": "yes"}}, "lowest_of_these": {"r²SCAN+rVV10": "wurtzite", "r²SCAN": "wurtzite", "PBEsol": "wurtzite", "LDA": "wurtzite", "HSE06": "wurtzite"}, "changes": {"from": "GaN, stress-free", "the layered hexagonal (held flat) phase's energy over the wurtzite phase's, in meV per formula unit": {"r²SCAN+rVV10": -168.8, "r²SCAN": -163.5, "PBEsol": -172.7, "LDA": -188.0, "HSE06": -156.7, "methods_agree_on_the_sign": "yes"}, "the rock salt phase's energy over the wurtzite phase's, in meV per formula unit": {"r²SCAN+rVV10": -436.0, "r²SCAN": -452.3, "PBEsol": -431.9, "LDA": -449.6, "HSE06": -445.8, "methods_agree_on_the_sign": "yes"}, "the zinc blende phase's energy over the wurtzite phase's, in meV per formula unit": {"r²SCAN+rVV10": 75.6, "r²SCAN": 75.4, "PBEsol": 71.7, "LDA": 74.2, "HSE06": 76.7, "methods_agree_on_the_sign": "yes"}, "the wurtzite phase's gap, in eV": {"r²SCAN+rVV10": -0.69, "r²SCAN": -0.67, "PBEsol": -0.61, "LDA": -0.7, "HSE06": -0.71, "methods_agree_on_the_sign": "yes"}, "the wurtzite phase's last filled and first empty levels, in eV": {"HSE06": [0.25, -0.46]}}, "phases": {"wurtzite": {"search": "PET-MAD relaxed 51 starts, of which 51 kept this phase, and r²SCAN+rVV10 refined 2.", "r²SCAN+rVV10": {"a_A": 3.301, "c_A": 5.279, "c_over_a": 1.599, "mean_u": 0.3813, "least_and_most_buckling_of_a_column_A": [0.27, 0.77], "volume_per_cation_site_A3": 24.9, "by_element": {"Ga": {"coordination": 3.9, "bond_A": 1.956, "bader_charge_e": 1.64}, "Ca": {"coordination": 4.0, "bond_A": 2.264, "bader_charge_e": 1.45}, "Ta": {"coordination": 3.9, "bond_A": 1.949, "bader_charge_e": 2.47}, "N": {"coordination": 3.6, "bond_A": 1.972, "bader_charge_e": -1.68}}}, "r²SCAN": {"a_A": 3.309, "c_A": 5.293}, "PBEsol": {"a_A": 3.304, "c_A": 5.283}, "LDA": {"a_A": 3.273, "c_A": 5.231}, "gap_eV": {"r²SCAN+rVV10": 1.68, "r²SCAN": 1.69, "PBEsol": 1.28, "LDA": 1.43, "HSE06": 2.55}}, "layered hexagonal (held flat)": {"r²SCAN+rVV10": {"a_A": 3.464, "c_A": 4.622, "c_over_a": 1.334, "mean_u": 0.5, "least_and_most_buckling_of_a_column_A": [0.0, 0.0], "volume_per_cation_site_A3": 24.01, "by_element": {"Ga": {"coordination": 3.8, "bond_A": 1.984, "bader_charge_e": 1.66}, "Ca": {"coordination": 4.8, "bond_A": 2.277, "bader_charge_e": 1.43}, "Ta": {"coordination": 4.2, "bond_A": 2.0, "bader_charge_e": 2.52}, "N": {"coordination": 3.7, "bond_A": 2.009, "bader_charge_e": -1.69}}}, "r²SCAN": {"a_A": 3.468, "c_A": 4.652}, "PBEsol": {"a_A": 3.47, "c_A": 4.614}, "LDA": {"a_A": 3.438, "c_A": 4.566}, "gap_eV": {"r²SCAN+rVV10": 1.59, "r²SCAN": 1.58, "PBEsol": 1.2, "LDA": 1.37, "HSE06": 2.34}, "last_filled_and_first_empty_levels'_shifts_from_the_wurtzite_phase_eV": {"HSE06": [0.16, -0.05]}}, "rock salt": {"search": "PET-MAD relaxed 67 starts, of which 67 kept this phase, and r²SCAN+rVV10 refined 4.", "r²SCAN+rVV10": {"a_A": 4.435, "volume_per_cation_site_A3": 21.81, "by_element": {"Ga": {"coordination": 4.5, "bond_A": 2.04, "bader_charge_e": 1.65}, "Ta": {"coordination": 5.2, "bond_A": 2.068, "bader_charge_e": 2.62}, "Ca": {"coordination": 5.7, "bond_A": 2.411, "bader_charge_e": 1.46}, "N": {"coordination": 4.2, "bond_A": 2.063, "bader_charge_e": -1.7}}}, "r²SCAN": {"a_A": 4.459}, "PBEsol": {"a_A": 4.436}, "LDA": {"a_A": 4.389}, "gap_eV": {"r²SCAN+rVV10": 2.05, "r²SCAN": 1.96, "PBEsol": 1.59, "LDA": 1.82, "HSE06": 2.79}, "last_filled_and_first_empty_levels'_shifts_from_the_wurtzite_phase_eV": {"HSE06": [-0.18, 0.06]}}, "zinc blende": {"search": "PET-MAD relaxed 51 starts, of which 51 kept this phase, and r²SCAN+rVV10 refined 2.", "r²SCAN+rVV10": {"a_A": 4.64, "volume_per_cation_site_A3": 24.97, "by_element": {"Ga": {"coordination": 3.9, "bond_A": 1.956, "bader_charge_e": 1.62}, "Ta": {"coordination": 3.9, "bond_A": 1.948, "bader_charge_e": 2.46}, "Ca": {"coordination": 3.9, "bond_A": 2.264, "bader_charge_e": 1.44}, "N": {"coordination": 3.6, "bond_A": 1.971, "bader_charge_e": -1.66}}}, "r²SCAN": {"a_A": 4.651}, "PBEsol": {"a_A": 4.644}, "LDA": {"a_A": 4.599}, "gap_eV": {"r²SCAN+rVV10": 1.01, "r²SCAN": 1.02, "PBEsol": 0.68, "LDA": 0.8, "HSE06": 1.77}, "last_filled_and_first_empty_levels'_shifts_from_the_wurtzite_phase_eV": {"HSE06": [0.49, -0.29]}}}, "r²SCAN+rVV10_structure_of_the_wurtzite_phase": {"cell_A": [[9.903, 0.0, 0.0], [0.0, 11.435, 0.0], [0.0, 0.0, 10.557]], "fractional_positions": {"Ga": "0.9999 0.0033 0.9952; 0.1569 0.2540 0.9956; 0.9984 0.1597 0.2455; 0.1563 0.4121 0.2464; 0.9936 0.0004 0.5013; 0.1500 0.2536 0.4924; 0.9927 0.1680 0.7508; 0.1560 0.4183 0.7566; 0.9967 0.5010 0.9968; 0.0046 0.6619 0.2581; 0.1612 0.9217 0.2631; 0.9906 0.4928 0.5030; 0.1538 0.7533 0.5029; 0.9892 0.6603 0.7464; 0.1574 0.9252 0.7549; 0.3322 0.1761 0.2659; 0.5065 0.4117 0.2642; 0.5100 0.2477 0.4917; 0.3324 0.4983 0.0027; 0.5053 0.7478 0.9868; 0.5065 0.9259 0.2653; 0.5119 0.7499 0.5028; 0.5055 0.9159 0.7498; 0.8310 0.2450 0.9953; 0.6720 0.1587 0.2593; 0.6768 0.9949 0.5035; 0.8350 0.2489 0.5009; 0.6762 0.1615 0.7446; 0.8372 0.4158 0.7539; 0.6668 0.5058 0.9954; 0.8374 0.7481 0.9901; 0.8375 0.9225 0.2553; 0.6809 0.4940 0.5091; 0.8404 0.7528 0.5008; 0.6802 0.6675 0.7518; 0.8409 0.9151 0.7504", "Ca": "0.1468 0.7542 0.9986; 0.3335 0.0100 0.0071; 0.5005 0.2550 0.0070; 0.3344 0.9988 0.4812; 0.5067 0.4134 0.7476; 0.3230 0.4879 0.4887; 0.6754 0.9980 0.9948; 0.8379 0.4088 0.2390", "Ta": "0.3260 0.1663 0.7318; 0.3344 0.6722 0.2542; 0.3314 0.6711 0.7523; 0.6702 0.6745 0.2490", "N": "0.0029 0.9949 0.1866; 0.1664 0.2476 0.1836; 0.9955 0.1606 0.4344; 0.1310 0.4064 0.4246; 0.9972 0.0059 0.6859; 0.1559 0.2566 0.6823; 0.9979 0.1708 0.9361; 0.1641 0.4196 0.9427; 0.0226 0.5152 0.1766; 0.1715 0.7517 0.2154; 0.9976 0.6600 0.4441; 0.1381 0.9063 0.4420; 0.0003 0.4976 0.6900; 0.1616 0.7522 0.6945; 0.9742 0.6502 0.9238; 0.1534 0.9327 0.9297; 0.3341 0.0034 0.2343; 0.5052 0.2480 0.2216; 0.3271 0.1980 0.4480; 0.5275 0.4120 0.4469; 0.3318 0.9966 0.7036; 0.5016 0.2227 0.6780; 0.3117 0.1896 0.9071; 0.4998 0.4409 0.9579; 0.3331 0.5024 0.2110; 0.4994 0.7545 0.1881; 0.3356 0.6885 0.4358; 0.5295 0.9019 0.4438; 0.3085 0.5162 0.7034; 0.5054 0.7409 0.6863; 0.3420 0.6598 0.9358; 0.4955 0.8968 0.9252; 0.6684 0.9950 0.2101; 0.8325 0.2204 0.1787; 0.6739 0.1592 0.4466; 0.8332 0.4115 0.4530; 0.6730 0.9933 0.6908; 0.8359 0.2519 0.6868; 0.6798 0.1786 0.9185; 0.8314 0.4154 0.9484; 0.6490 0.5206 0.1900; 0.8404 0.7483 0.1894; 0.6740 0.6622 0.4341; 0.8370 0.9128 0.4405; 0.6927 0.5128 0.6900; 0.8359 0.7532 0.6837; 0.6709 0.6695 0.9408; 0.8585 0.9027 0.9308"}}, "run_times": ["one phase's search with PET-MAD, and its r²SCAN+rVV10 relaxations in our DFT code, 6 runs (96 atoms): 113 to 596 s each on 8 vCPUs (AMD EPYC, Intel Xeon).", "one route's r²SCAN+rVV10 relaxations and elastic bands in our DFT code, with starts and steps from PET-MAD (96 atoms): 641 s on 8 vCPUs (AMD EPYC).", "r²SCAN+rVV10 single points in our DFT code, with a search for lower electronic states and Bader charges (96 atoms): 1,396 s on 16 vCPUs (Intel Xeon).", "the phases, bands and saddle relaxed again in r²SCAN, in our DFT code, with steps from PET-MAD (96 atoms): 2,743 s on 8 vCPUs (Intel Xeon).", "r²SCAN single points in our DFT code, with a search for lower electronic states (96 atoms): 227 s on 16 vCPUs (AMD EPYC).", "the phases, bands and saddle relaxed again in PBEsol, in our DFT code, with steps from PET-MAD (96 atoms): 1,524 s on 8 vCPUs (Intel Xeon).", "PBEsol single points in our DFT code, with a search for lower electronic states (96 atoms): 197 s on 16 vCPUs (Intel Xeon).", "the phases, bands and saddle relaxed again in LDA, in our DFT code, with steps from PET-MAD (96 atoms): 890 s on 8 vCPUs (Intel Xeon).", "LDA single points in our DFT code, with a search for lower electronic states (96 atoms): 84 s on 16 vCPUs (Intel Xeon).", "HSE06 single points in our DFT code, with a search for lower electronic states (96 atoms): 4,343 s on 16 vCPUs (Intel Xeon)."]}